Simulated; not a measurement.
{"formula": "AuGe2SiP4", "space_group": "Fmm2", "property": "plasma frequency and Fermi velocity", "method": {"name": "r²SCAN", "program": "The DFT code and BoltzTraP2 26.3.1", "known_error": "In our tests on 28 metals, its plasma frequencies missed the measured ones by 13% in the median and were mostly too high, most of all in the magnets Fe and FeSn, at 1.7 and 2.6 times the measured."}, "notes": ["BoltzTraP2 interpolated the bands from 254 irreducible k-points. The sums over the Fermi surface are at 300 K, without spin–orbit coupling. The plasma frequency is Drude's, unscreened. All electrons are taken to have one mean free path λ, which isn't calculated. Correlations that make electrons heavier are left out."], "structure": {"cell": {"a": 7.658, "b": 8.197, "c": 10.26}, "sites": [["Au", "4a", 0, 0, 0], ["Ge", "8b", 0.25, 0.25, 0.2473], ["Si", "4a", 0, 0, 0.5044], ["P", "8c", 0, 0.2376, 0.3871], ["P", "8d", 0.239, 0, 0.632]], "relaxed_in": "r²SCAN", "starting_structure": "a calculated one from the Alexandria database"}, "values": {"plasma_frequency_eV": 3.44, "rms_fermi_velocity_1e5_m_per_s": 7.19, "resistivity_times_mean_free_path_1e-16_ohm_m2": 32.1, "lowest_plasma_frequency_eV": 1.45, "highest_plasma_frequency_eV": 5.51, "resistivity_times_mean_free_path_along_best_axis_1e-16_ohm_m2": 13.3, "resistivity_times_mean_free_path_along_worst_axis_1e-16_ohm_m2": 124}, "ground_state": {"method": "r²SCAN", "program": "dft", "energy_above_hull_meV_per_atom": 97, "magnetic_order": "none"}, "notes_on_the_results": {"notes": ["The plasma frequency is 5.51 eV along b, 1.74 along a and 1.45 along c, with a root mean square of 3.44. On their own k-mesh, these sums have 0.18 states per eV and atom at the Fermi level.", "The resistivity times λ is 13.3 × 10⁻¹⁶ Ω m² along b, 96.1 along a and 124 along c, with a harmonic mean of 32.1."]}, "run_times": {"this_property": ["r²SCAN single point with band energies (8 atoms, 288 k-points, bands at 86 k-points): 18 s on 4 vCPUs (AMD EPYC).", "r²SCAN single point with band energies, 2 runs (8 atoms, 288 k-points): 36 s (bands at 320 k-points) and 52 s (bands at 254 k-points) on 16 vCPUs (Intel Xeon).", "BoltzTraP2, band interpolation and Boltzmann transport, 2 runs (8 atoms, 4 bands): 4 s (86 irreducible k-points) and 4 s (254 irreducible k-points) on 4 vCPUs (Intel Xeon).", "Together these used 25 vCPU-minutes."]}}